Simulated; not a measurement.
{"series": "dissociative adsorption, as the site changes (reaction: SiH₃Cl(g) → SiH₂Cl* + H*; crystal: Ge; face: (001)-2×1; cover of the other sites: none)", "what_changes": "the site", "about": "These values are gathered from the members' own records, and the series may have further members that aren't given here. A pair of members is compared in the methods that have both. The methods disagree on it if two put it in opposite orders, each by more than any stated margin, and it's otherwise too close to tell if one is within that margin. Signs are counted likewise. A percentage is null where the mean size is within the margin. Agreement between methods doesn't show that they're right.", "quantities": [{"quantity": "the barrier from the lowest earlier minimum on the surface to the saddle, in eV", "methods_and_checks": ["Plane-wave PAW DFT on slabs in the DFT code, with no zero-point terms. A learned potential proposed the structures, r²SCAN+rVV10 converged them, and any other method is a single point on those. This sort of step missed our check against measurements. Against 3 measured activation energies of hydrides' and HCl's sticking on Si(001) and Ge(001), with zero-point terms added and the lowest of our mechanisms for each, r²SCAN+rVV10 was off by 0.33 eV on average (98% of their mean size), and too low in each. On the same structures the error was 0.26 eV (77%) in HSE06-D3(BJ), 0.21 eV (62%) in rev-vdW-DF2, 0.19 eV (57%) in RPBE. An apparent activation energy of sticking is only a rough measure of the saddle's energy from the gas. RPBE has no dispersion term, so can put a state that dispersion binds, as it does a large adsorbed molecule, far too high. The methods' agreement is therefore also counted without it."], "members": [{"member": "at neighbouring atoms of two dimers in one row (bare Ge and bare Ge)", "r²SCAN+rVV10": 0.48, "HSE06-D3(BJ)": 0.61, "rev-vdW-DF2": 0.51, "RPBE": 0.36}, {"member": "at the two atoms of one dimer (bare Ge and bare Ge)", "r²SCAN+rVV10": 0.41, "HSE06-D3(BJ)": 0.47, "rev-vdW-DF2": 0.54, "RPBE": 0.57}], "agreement": {"margin": 0.03, "all methods but RPBE": {"on_each_member's_sign": {"agree": 2, "disagree": 0}, "on_each_pair's_order": {"agree": 0, "disagree": 0, "too_close_to_tell": 1}}, "all methods": {"on_each_member's_sign": {"agree": 2, "disagree": 0}, "on_each_pair's_order": {"agree": 0, "disagree": 1}}, "HSE06-D3(BJ) against r²SCAN+rVV10": {"on_each_member's_sign": {"agree": 2, "disagree": 0}, "on_each_pair's_order": {"agree": 1, "disagree": 0}, "mean_difference": 0.095, "mean_absolute_difference_as_percent_of_the_mean_size": 21.3, "mean_absolute_difference_in_changes_between_members_as_percent_of_their_mean_size": 100.0}, "rev-vdW-DF2 against r²SCAN+rVV10": {"on_each_member's_sign": {"agree": 2, "disagree": 0}, "on_each_pair's_order": {"agree": 0, "disagree": 0, "too_close_to_tell": 1}, "mean_difference": 0.08, "mean_absolute_difference_as_percent_of_the_mean_size": 18.0, "mean_absolute_difference_in_changes_between_members_as_percent_of_their_mean_size": 142.9}, "RPBE against r²SCAN+rVV10": {"on_each_member's_sign": {"agree": 2, "disagree": 0}, "on_each_pair's_order": {"agree": 0, "disagree": 1}, "mean_difference": 0.02, "mean_absolute_difference_as_percent_of_the_mean_size": 31.5, "mean_absolute_difference_in_changes_between_members_as_percent_of_their_mean_size": 400.0}}}, {"quantity": "the largest rise on the whole way from the reactants to the products, any desorption included, in eV", "methods_and_checks": ["Plane-wave PAW DFT on slabs in the DFT code, with no zero-point terms. A learned potential proposed the structures, r²SCAN+rVV10 converged them, and any other method is a single point on those. This sort of step missed our check against measurements. Against 3 measured activation energies of hydrides' and HCl's sticking on Si(001) and Ge(001), with zero-point terms added and the lowest of our mechanisms for each, r²SCAN+rVV10 was off by 0.33 eV on average (98% of their mean size), and too low in each. On the same structures the error was 0.26 eV (77%) in HSE06-D3(BJ), 0.21 eV (62%) in rev-vdW-DF2, 0.19 eV (57%) in RPBE. An apparent activation energy of sticking is only a rough measure of the saddle's energy from the gas. RPBE has no dispersion term, so can put a state that dispersion binds, as it does a large adsorbed molecule, far too high. The methods' agreement is therefore also counted without it."], "members": [{"member": "at neighbouring atoms of two dimers in one row (bare Ge and bare Ge)", "r²SCAN+rVV10": 0.48, "HSE06-D3(BJ)": 0.61, "rev-vdW-DF2": 0.51, "RPBE": 0.61}, {"member": "at the two atoms of one dimer (bare Ge and bare Ge)", "r²SCAN+rVV10": 0.41, "HSE06-D3(BJ)": 0.47, "rev-vdW-DF2": 0.54, "RPBE": 0.64}], "agreement": {"margin": 0.03, "all methods but RPBE": {"on_each_member's_sign": {"agree": 2, "disagree": 0}, "on_each_pair's_order": {"agree": 0, "disagree": 0, "too_close_to_tell": 1}}, "all methods": {"on_each_member's_sign": {"agree": 2, "disagree": 0}, "on_each_pair's_order": {"agree": 0, "disagree": 0, "too_close_to_tell": 1}}, "HSE06-D3(BJ) against r²SCAN+rVV10": {"on_each_member's_sign": {"agree": 2, "disagree": 0}, "on_each_pair's_order": {"agree": 1, "disagree": 0}, "mean_difference": 0.095, "mean_absolute_difference_as_percent_of_the_mean_size": 21.3, "mean_absolute_difference_in_changes_between_members_as_percent_of_their_mean_size": 100.0}, "rev-vdW-DF2 against r²SCAN+rVV10": {"on_each_member's_sign": {"agree": 2, "disagree": 0}, "on_each_pair's_order": {"agree": 0, "disagree": 0, "too_close_to_tell": 1}, "mean_difference": 0.08, "mean_absolute_difference_as_percent_of_the_mean_size": 18.0, "mean_absolute_difference_in_changes_between_members_as_percent_of_their_mean_size": 142.9}, "RPBE against r²SCAN+rVV10": {"on_each_member's_sign": {"agree": 2, "disagree": 0}, "on_each_pair's_order": {"agree": 0, "disagree": 0, "too_close_to_tell": 1}, "mean_difference": 0.18, "mean_absolute_difference_as_percent_of_the_mean_size": 40.4, "mean_absolute_difference_in_changes_between_members_as_percent_of_their_mean_size": 142.9}}}, {"quantity": "the saddle's energy from the gas, in eV", "methods_and_checks": ["Plane-wave PAW DFT on slabs in the DFT code, with no zero-point terms. A learned potential proposed the structures, r²SCAN+rVV10 converged them, and any other method is a single point on those. This sort of step missed our check against measurements. Against 3 measured activation energies of hydrides' and HCl's sticking on Si(001) and Ge(001), with zero-point terms added and the lowest of our mechanisms for each, r²SCAN+rVV10 was off by 0.33 eV on average (98% of their mean size), and too low in each. On the same structures the error was 0.26 eV (77%) in HSE06-D3(BJ), 0.21 eV (62%) in rev-vdW-DF2, 0.19 eV (57%) in RPBE. An apparent activation energy of sticking is only a rough measure of the saddle's energy from the gas. RPBE has no dispersion term, so can put a state that dispersion binds, as it does a large adsorbed molecule, far too high. The methods' agreement is therefore also counted without it."], "members": [{"member": "at neighbouring atoms of two dimers in one row (bare Ge and bare Ge)", "r²SCAN+rVV10": 0.09, "HSE06-D3(BJ)": 0.07, "rev-vdW-DF2": 0.18, "RPBE": 0.61}, {"member": "at the two atoms of one dimer (bare Ge and bare Ge)", "r²SCAN+rVV10": 0.04, "HSE06-D3(BJ)": 0.01, "rev-vdW-DF2": 0.24, "RPBE": 0.64}], "agreement": {"margin": 0.03, "all methods but RPBE": {"on_each_member's_sign": {"agree": 1, "disagree": 0, "too_close_to_tell": 1}, "on_each_pair's_order": {"agree": 0, "disagree": 1}}, "all methods": {"on_each_member's_sign": {"agree": 1, "disagree": 0, "too_close_to_tell": 1}, "on_each_pair's_order": {"agree": 0, "disagree": 1}}, "HSE06-D3(BJ) against r²SCAN+rVV10": {"on_each_member's_sign": {"agree": 1, "disagree": 0, "too_close_to_tell": 1}, "on_each_pair's_order": {"agree": 1, "disagree": 0}, "mean_difference": -0.025, "mean_absolute_difference_as_percent_of_the_mean_size": 38.5, "mean_absolute_difference_in_changes_between_members_as_percent_of_their_mean_size": 20.0}, "rev-vdW-DF2 against r²SCAN+rVV10": {"on_each_member's_sign": {"agree": 2, "disagree": 0}, "on_each_pair's_order": {"agree": 0, "disagree": 1}, "mean_difference": 0.145, "mean_absolute_difference_as_percent_of_the_mean_size": 223.1, "mean_absolute_difference_in_changes_between_members_as_percent_of_their_mean_size": 220.0}, "RPBE against r²SCAN+rVV10": {"on_each_member's_sign": {"agree": 2, "disagree": 0}, "on_each_pair's_order": {"agree": 0, "disagree": 0, "too_close_to_tell": 1}, "mean_difference": 0.56, "mean_absolute_difference_as_percent_of_the_mean_size": 861.5, "mean_absolute_difference_in_changes_between_members_as_percent_of_their_mean_size": 160.0}}}, {"quantity": "the adsorption energy, in eV", "methods_and_checks": ["Plane-wave PAW DFT on slabs in the DFT code, with no zero-point terms. A learned potential proposed the structures, r²SCAN+rVV10 converged them, and any other method is a single point on those. This sort of step missed our check against measurements. Against 3 measured activation energies of hydrides' and HCl's sticking on Si(001) and Ge(001), with zero-point terms added and the lowest of our mechanisms for each, r²SCAN+rVV10 was off by 0.33 eV on average (98% of their mean size), and too low in each. On the same structures the error was 0.26 eV (77%) in HSE06-D3(BJ), 0.21 eV (62%) in rev-vdW-DF2, 0.19 eV (57%) in RPBE. An apparent activation energy of sticking is only a rough measure of the saddle's energy from the gas. RPBE has no dispersion term, so can put a state that dispersion binds, as it does a large adsorbed molecule, far too high. The methods' agreement is therefore also counted without it."], "members": [{"member": "at neighbouring atoms of two dimers in one row (bare Ge and bare Ge)", "r²SCAN+rVV10": -0.4, "HSE06-D3(BJ)": -0.54, "rev-vdW-DF2": -0.33, "RPBE": 0.26}, {"member": "at the two atoms of one dimer (bare Ge and bare Ge)", "r²SCAN+rVV10": -0.37, "HSE06-D3(BJ)": -0.46, "rev-vdW-DF2": -0.29, "RPBE": 0.07}], "agreement": {"margin": 0.03, "all methods but RPBE": {"on_each_member's_sign": {"agree": 2, "disagree": 0}, "on_each_pair's_order": {"agree": 0, "disagree": 0, "too_close_to_tell": 1}}, "all methods": {"on_each_member's_sign": {"agree": 0, "disagree": 2}, "on_each_pair's_order": {"agree": 0, "disagree": 1}}, "HSE06-D3(BJ) against r²SCAN+rVV10": {"on_each_member's_sign": {"agree": 2, "disagree": 0}, "on_each_pair's_order": {"agree": 0, "disagree": 0, "too_close_to_tell": 1}, "mean_difference": -0.115, "mean_absolute_difference_as_percent_of_the_mean_size": 29.9, "mean_absolute_difference_in_changes_between_members_as_percent_of_their_mean_size": 166.7}, "rev-vdW-DF2 against r²SCAN+rVV10": {"on_each_member's_sign": {"agree": 2, "disagree": 0}, "on_each_pair's_order": {"agree": 0, "disagree": 0, "too_close_to_tell": 1}, "mean_difference": 0.075, "mean_absolute_difference_as_percent_of_the_mean_size": 19.5, "mean_absolute_difference_in_changes_between_members_as_percent_of_their_mean_size": 33.3}, "RPBE against r²SCAN+rVV10": {"on_each_member's_sign": {"agree": 0, "disagree": 2}, "on_each_pair's_order": {"agree": 0, "disagree": 0, "too_close_to_tell": 1}, "mean_difference": 0.55, "mean_absolute_difference_as_percent_of_the_mean_size": 142.9, "mean_absolute_difference_in_changes_between_members_as_percent_of_their_mean_size": 733.3}}}, {"quantity": "the reaction energy, in eV", "methods_and_checks": ["Plane-wave PAW DFT on slabs in the DFT code, with no zero-point terms. A learned potential proposed the structures, r²SCAN+rVV10 converged them, and any other method is a single point on those. This sort of step missed our check against measurements. Against 3 measured activation energies of hydrides' and HCl's sticking on Si(001) and Ge(001), with zero-point terms added and the lowest of our mechanisms for each, r²SCAN+rVV10 was off by 0.33 eV on average (98% of their mean size), and too low in each. On the same structures the error was 0.26 eV (77%) in HSE06-D3(BJ), 0.21 eV (62%) in rev-vdW-DF2, 0.19 eV (57%) in RPBE. An apparent activation energy of sticking is only a rough measure of the saddle's energy from the gas. RPBE has no dispersion term, so can put a state that dispersion binds, as it does a large adsorbed molecule, far too high. The methods' agreement is therefore also counted without it."], "members": [{"member": "at neighbouring atoms of two dimers in one row (bare Ge and bare Ge)", "r²SCAN+rVV10": -1.44, "HSE06-D3(BJ)": -1.5, "rev-vdW-DF2": -1.09, "RPBE": -0.58}, {"member": "at the two atoms of one dimer (bare Ge and bare Ge)", "r²SCAN+rVV10": -1.64, "HSE06-D3(BJ)": -1.73, "rev-vdW-DF2": -1.27, "RPBE": -0.81}], "agreement": {"margin": 0.03, "all methods but RPBE": {"on_each_member's_sign": {"agree": 2, "disagree": 0}, "on_each_pair's_order": {"agree": 1, "disagree": 0}}, "all methods": {"on_each_member's_sign": {"agree": 2, "disagree": 0}, "on_each_pair's_order": {"agree": 1, "disagree": 0}}, "HSE06-D3(BJ) against r²SCAN+rVV10": {"on_each_member's_sign": {"agree": 2, "disagree": 0}, "on_each_pair's_order": {"agree": 1, "disagree": 0}, "mean_difference": -0.075, "mean_absolute_difference_as_percent_of_the_mean_size": 4.9, "mean_absolute_difference_in_changes_between_members_as_percent_of_their_mean_size": 15.0}, "rev-vdW-DF2 against r²SCAN+rVV10": {"on_each_member's_sign": {"agree": 2, "disagree": 0}, "on_each_pair's_order": {"agree": 1, "disagree": 0}, "mean_difference": 0.36, "mean_absolute_difference_as_percent_of_the_mean_size": 23.4, "mean_absolute_difference_in_changes_between_members_as_percent_of_their_mean_size": 10.0}, "RPBE against r²SCAN+rVV10": {"on_each_member's_sign": {"agree": 2, "disagree": 0}, "on_each_pair's_order": {"agree": 1, "disagree": 0}, "mean_difference": 0.845, "mean_absolute_difference_as_percent_of_the_mean_size": 54.9, "mean_absolute_difference_in_changes_between_members_as_percent_of_their_mean_size": 15.0}}}]}